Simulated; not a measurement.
{"material": "amorphous Sc₀.₆Sn₀.₄O₁.₇ on GaN", "family": "amorphous insulators on GaN and silicon carbide", "design": {"channel": "GaN", "host": "Sc", "guest": "Sn", "share": 0.4, "nitrogen": 0}, "what": "one cell of amorphous Sc₀.₆Sn₀.₄O₁.₇", "formula": "Sc24Sn16O68", "method": "Quenched from the melt with the learned potential PET-MAD, which also gave the vibrations, and relaxed with its cell in r²SCAN (our DFT code). The gap with vibrations is from one snapshot, so its difference from the gap at rest is noisy. A gap is at Γ. It passes over one filled level for every 20 anions, and up to as many empty ones that are spread over fewer than ten atoms. The optical permittivity is from r²SCAN in VASP.", "check_against_measurements": {"summary": "Barriers for holes were compared with 18 photoemission values from three groups, mostly of simple oxides on GaN. A change of insulator within one group's values was 0.63 eV off, against 1.03 eV for predicting no change, but among the metal oxides alone it was hardly better than predicting no change. Barriers for electrons failed the same check (1.6 eV off, no better than no change), and oxynitrides, the interface's own dipole and the other properties are unchecked.", "properties": {"barrier for holes": {"bar": "missed, with an error in a change of 0.63 eV, where 0.5 was allowed and predicting no change gives 1.03", "least_change_taken_as_resolved": "0.65 eV"}}, "failed": {"barrier for electrons": "an error in a change of 1.63 eV, against a bar of 0.50 and 1.60 for predicting no change"}}, "known_limit": "Against 12 measured cases on GaN and SiC, ten of this method's conduction edges were within about 0.8 eV, as often high as low. MgO's was about 3 eV too low, and that of an oxide of Al and Ti 1.5 eV too high. So a change in the barrier for electrons between insulators was no better than predicting none.", "caveats": ["By our own rule, a cell is partly crystallised if its cations' strongest Bragg peak is over half a perfect crystal's. Glassy ones have 0.15 to 0.4 of it, and some lie between.", "The hybrid's gaps of these glasses can miss those of real films by about 2 eV either way. Silica's is 9.9 eV against a measured 8.9 (Afanas'ev and Stesmans, 2000), and MgO's barriers on GaN are 2.3 eV for holes and 0.1 for electrons, against a measured 1.2 and 2.8 (Supardan and colleagues, 2019)."], "quench_ps": 14.4, "partly_crystallised": false, "density_g_cm3": 4.657, "optical_permittivity_zz": 3.875, "gap_ev": {"r2scan": 2.815, "hse06": 3.845, "dielectric_dependent_pbe0": 4.665, "dielectric_dependent_pbe0_with_vibrations": 4.494}, "cations": {"Sc": {"anions_around": 5.708, "median_bond_angstrom": 2.109}, "Sn": {"anions_around": 5.5, "median_bond_angstrom": 2.054}}, "largest_force_left_ev_angstrom": 0.027, "structure_from_learned_potential": {"lattice_angstrom": [[11.314, 0.0, 0.0], [0.0, 11.314, 0.0], [0.0, 0.0, 11.314]], "sites_fractional": [["Sn", 0.0443, 0.6592, 0.4983], ["O", 0.3701, 0.4031, 0.8412], ["O", 0.7653, 0.7431, 0.2887], ["Sn", 0.7389, 0.0801, 0.9015], ["Sc", 0.5601, 0.7121, 0.6162], ["Sn", 0.2655, 0.3102, 0.7405], ["O", 0.8854, 0.7025, 0.5626], ["Sc", 0.8325, 0.8298, 0.4371], ["Sc", 0.5685, 0.5735, 0.0974], ["O", 0.5922, 0.5044, 0.2602], ["Sc", 0.61, 0.3286, 0.3019], ["O", 0.4057, 0.8177, 0.9412], ["O", 0.5671, 0.0226, 0.9324], ["Sc", 0.2103, 0.0584, 0.081], ["Sc", 0.964, 0.9441, 0.9884], ["Sc", 0.8087, 0.3688, 0.0529], ["Sn", 0.519, 0.5019, 0.7837], ["O", 0.411, 0.5971, 0.6713], ["Sc", 0.6241, 0.9644, 0.5618], ["O", 0.8903, 0.8042, 0.0758], ["O", 0.849, 0.9459, 0.847], ["O", 0.4957, 0.2828, 0.4601], ["O", 0.2129, 0.6103, 0.5025], ["Sn", 0.4382, 0.4526, 0.5216], ["O", 0.9786, 0.2322, 0.6048], ["O", 0.9699, 0.0513, 0.4541], ["Sc", 0.1967, 0.0079, 0.7391], ["O", 0.1558, 0.013, 0.2692], ["O", 0.4922, 0.5804, 0.9318], ["O", 0.8016, 0.0221, 0.0607], ["O", 0.6518, 0.796, 0.4883], ["O", 0.7411, 0.1001, 0.5148], ["O", 0.154, 0.4562, 0.9696], ["O", 0.3683, 0.9727, 0.1543], ["Sn", 0.4108, 0.1389, 0.5338], ["O", 0.8154, 0.9154, 0.6061], ["O", 0.7844, 0.1571, 0.7427], ["O", 0.2347, 0.6666, 0.0777], ["O", 0.236, 0.2341, 0.0875], ["Sc", 0.3279, 0.6156, 0.2429], ["O", 0.1154, 0.266, 0.8098], ["O", 0.8265, 0.9621, 0.3067], ["O", 0.7248, 0.5218, 0.0164], ["Sn", 0.1073, 0.1397, 0.3885], ["Sc", 0.9315, 0.8292, 0.7236], ["O", 0.6866, 0.1706, 0.2518], ["O", 0.9666, 0.5979, 0.9894], ["Sn", 0.0727, 0.5381, 0.1166], ["O", 0.778, 0.3858, 0.2283], ["Sc", 0.6729, 0.257, 0.6081], ["O", 0.6901, 0.2276, 0.9981], ["O", 0.8662, 0.6789, 0.8006], ["Sc", 0.0761, 0.283, 0.0002], ["O", 0.1262, 0.8841, 0.0881], ["O", 0.7721, 0.5344, 0.462], ["Sn", 0.8194, 0.1323, 0.3569], ["O", 0.9838, 0.3832, 0.1208], ["O", 0.9113, 0.3073, 0.9153], ["O", 0.3151, 0.1459, 0.6956], ["O", 0.7796, 0.3849, 0.6833], ["O", 0.5531, 0.8702, 0.699], ["O", 0.0213, 0.8148, 0.4115], ["Sc", 0.3351, 0.9542, 0.3313], ["O", 0.5231, 0.6, 0.4804], ["O", 0.6515, 0.7598, 0.0502], ["O", 0.0833, 0.7199, 0.6668], ["O", 0.5353, 0.3801, 0.6591], ["O", 0.2321, 0.6556, 0.8407], ["Sc", 0.1885, 0.4373, 0.4148], ["Sc", 0.451, 0.9453, 0.8162], ["Sc", 0.8085, 0.6759, 0.9724], ["Sn", 0.8676, 0.409, 0.3756], ["O", 0.4735, 0.7072, 0.1928], ["O", 0.2814, 0.3755, 0.5785], ["Sc", 0.0437, 0.6152, 0.8318], ["Sn", 0.9383, 0.3258, 0.746], ["O", 0.4755, 0.9956, 0.4451], ["Sc", 0.5874, 0.1309, 0.1159], ["O", 0.5484, 0.1151, 0.6453], ["Sc", 0.261, 0.7033, 0.6681], ["O", 0.0379, 0.659, 0.242], ["O", 0.0343, 0.9864, 0.6918], ["O", 0.1925, 0.4814, 0.2365], ["Sc", 0.3124, 0.5332, 0.9663], ["Sn", 0.7565, 0.8751, 0.1651], ["O", 0.9897, 0.4927, 0.7138], ["Sc", 0.3233, 0.3372, 0.2013], ["O", 0.7415, 0.3007, 0.4413], ["O", 0.4836, 0.2559, 0.1913], ["O", 0.5977, 0.9558, 0.1841], ["O", 0.0577, 0.8188, 0.8757], ["O", 0.269, 0.7908, 0.3125], ["O", 0.2127, 0.2729, 0.3496], ["O", 0.6517, 0.6033, 0.718], ["Sn", 0.4924, 0.8507, 0.0916], ["O", 0.3931, 0.4882, 0.1193], ["O", 0.0139, 0.4869, 0.4385], ["O", 0.256, 0.0685, 0.4714], ["Sc", 0.6562, 0.6291, 0.367], ["Sn", 0.2205, 0.8037, 0.9528], ["Sc", 0.8149, 0.56, 0.655], ["O", 0.9582, 0.2462, 0.3371], ["O", 0.0512, 0.1011, 0.0145], ["O", 0.2555, 0.9874, 0.9076], ["Sn", 0.8981, 0.0741, 0.6206], ["O", 0.3044, 0.8739, 0.7025], ["O", 0.3608, 0.468, 0.3634], ["Sn", 0.103, 0.8214, 0.253]]}, "structure_after_r2scan": {"lattice_angstrom": [[11.294, -0.587, 0.155], [-0.587, 11.061, -0.0], [0.155, -0.0, 11.639]], "sites_fractional": [["Sn", 0.0256, 0.661, 0.5053], ["O", 0.3458, 0.4119, 0.8247], ["O", 0.776, 0.7751, 0.2853], ["Sn", 0.761, 0.0802, 0.9186], ["Sc", 0.5994, 0.7063, 0.606], ["Sn", 0.2341, 0.3203, 0.7232], ["O", 0.8664, 0.6785, 0.5853], ["Sc", 0.845, 0.8693, 0.4325], ["Sc", 0.568, 0.5501, 0.0953], ["O", 0.6053, 0.5043, 0.2541], ["Sc", 0.5857, 0.3318, 0.3199], ["O", 0.4232, 0.797, 0.9136], ["O", 0.5997, 0.9742, 0.9038], ["Sc", 0.2372, 0.0604, 0.0729], ["Sc", 0.9885, 0.9439, 0.9822], ["Sc", 0.7995, 0.34, 0.0697], ["Sn", 0.5076, 0.502, 0.7722], ["O", 0.4226, 0.6012, 0.6497], ["Sc", 0.5883, 0.9611, 0.5318], ["O", 0.9313, 0.8247, 0.114], ["O", 0.8621, 0.9406, 0.8617], ["O", 0.4623, 0.2819, 0.4611], ["O", 0.2026, 0.6385, 0.5034], ["Sn", 0.4382, 0.4568, 0.5223], ["O", 0.9637, 0.2451, 0.6121], ["O", 0.9677, 0.0319, 0.467], ["Sc", 0.1803, 0.0077, 0.7827], ["O", 0.1316, 0.0088, 0.2562], ["O", 0.5069, 0.5563, 0.9301], ["O", 0.8505, 0.0377, 0.0622], ["O", 0.6546, 0.8093, 0.4688], ["O", 0.7323, 0.0961, 0.5228], ["O", 0.166, 0.4378, 0.9866], ["O", 0.3778, 0.0309, 0.1719], ["Sn", 0.3808, 0.1289, 0.5409], ["O", 0.8208, 0.9013, 0.614], ["O", 0.7788, 0.1435, 0.7487], ["O", 0.2465, 0.6639, 0.0668], ["O", 0.2132, 0.2332, 0.105], ["Sc", 0.3348, 0.6372, 0.2239], ["O", 0.0906, 0.2834, 0.8136], ["O", 0.8182, 0.0005, 0.3056], ["O", 0.7428, 0.5035, 0.0364], ["Sn", 0.0906, 0.134, 0.3778], ["Sc", 0.9302, 0.8369, 0.7294], ["O", 0.61, 0.1445, 0.3072], ["O", 0.0046, 0.6113, 0.9924], ["Sn", 0.0843, 0.5265, 0.1155], ["O", 0.767, 0.3228, 0.2453], ["Sc", 0.6613, 0.2531, 0.6228], ["O", 0.6718, 0.195, 0.0272], ["O", 0.8769, 0.6821, 0.8309], ["Sc", 0.0758, 0.2693, 0.9974], ["O", 0.1551, 0.8832, 0.0775], ["O", 0.8254, 0.5682, 0.3795], ["Sn", 0.7754, 0.159, 0.3593], ["O", 0.9741, 0.3695, 0.1151], ["O", 0.888, 0.254, 0.9283], ["O", 0.2815, 0.1565, 0.6887], ["O", 0.7592, 0.376, 0.7162], ["O", 0.5318, 0.8541, 0.6655], ["O", 0.0084, 0.8019, 0.399], ["Sc", 0.3111, 0.9625, 0.3221], ["O", 0.59, 0.5607, 0.4952], ["O", 0.7042, 0.7636, 0.0398], ["O", 0.0788, 0.7257, 0.6671], ["O", 0.5211, 0.3706, 0.6588], ["O", 0.237, 0.6569, 0.8303], ["Sc", 0.1897, 0.4611, 0.4189], ["Sc", 0.4583, 0.9532, 0.7856], ["Sc", 0.8413, 0.6617, 0.0044], ["Sn", 0.8754, 0.4096, 0.3725], ["O", 0.4914, 0.7084, 0.1475], ["O", 0.2643, 0.3962, 0.5731], ["Sc", 0.0526, 0.629, 0.8273], ["Sn", 0.9155, 0.3096, 0.7628], ["O", 0.439, 0.9869, 0.4482], ["Sc", 0.5445, 0.1232, 0.1507], ["O", 0.5179, 0.1004, 0.6484], ["Sc", 0.2661, 0.7185, 0.6579], ["O", 0.0232, 0.6353, 0.2307], ["O", 0.0325, 0.0025, 0.6979], ["O", 0.1972, 0.4921, 0.2416], ["Sc", 0.321, 0.535, 0.9621], ["Sn", 0.7764, 0.8995, 0.165], ["O", 0.9762, 0.4857, 0.7473], ["Sc", 0.3086, 0.3434, 0.2099], ["O", 0.7294, 0.3189, 0.4616], ["O", 0.4727, 0.28, 0.1979], ["O", 0.6098, 0.952, 0.146], ["O", 0.09, 0.8428, 0.865], ["O", 0.2526, 0.7917, 0.2821], ["O", 0.1941, 0.2867, 0.3533], ["O", 0.6548, 0.6113, 0.7365], ["Sn", 0.5502, 0.8352, 0.0252], ["O", 0.3887, 0.489, 0.1165], ["O", 0.0151, 0.4799, 0.4632], ["O", 0.237, 0.0718, 0.4516], ["Sc", 0.6782, 0.635, 0.3539], ["Sn", 0.2453, 0.8048, 0.9487], ["Sc", 0.8161, 0.5587, 0.7081], ["O", 0.9442, 0.243, 0.3571], ["O", 0.1041, 0.088, 0.9508], ["O", 0.3112, 0.9914, 0.915], ["Sn", 0.8944, 0.0736, 0.6211], ["O", 0.2972, 0.8938, 0.7062], ["O", 0.3686, 0.5042, 0.3734], ["Sn", 0.0771, 0.8103, 0.2303]]}, "run_times": ["r²SCAN and HSE06 on the channel's crystal in our DFT code (4 atoms): 11 s on 16 vCPUs (Intel Xeon).", "melt, quench and vibrations of the glass with PET-MAD, 6 runs (108 atoms): 2,103 to 2,204 s each on 4 vCPUs (AMD EPYC).", "r²SCAN relaxation of the glass in our DFT code, 6 runs (108 atoms): 97 to 537 s each on 16 vCPUs (AMD EPYC).", "levels of the glass in our DFT code, once with HSE06 and twice with dielectric-dependent PBE0, 6 runs (108 atoms): 332 to 601 s each on 16 vCPUs (AMD EPYC, Intel Xeon).", "melt and quench of the insulator on the channel with PET-MAD, 10 runs (285 atoms): 939 to 1,798 s each on 16 vCPUs (AMD EPYC, Intel Xeon).", "r²SCAN relaxation of the stack in our DFT code, 10 runs (375 atoms): 354 to 692 s each on 16 vCPUs (AMD EPYC, Intel Xeon)."]}